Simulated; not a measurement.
{"formula": "BP", "space_group": "F-43m", "property": "sound speeds, the Debye temperature, and rough estimates of the thermal conductivity", "method": {"name": "Christoffel's equation for sound, starting from the crystal as relaxed in r²SCAN+D3", "program": "dft", "run_in": "r²SCAN+D3", "by_quantity": ["Debye temperature, longitudinal speed of sound, transverse speed of sound: r²SCAN+D3, from the elastic constants"], "in_general": "The elastic constants, from strained cells in the ground state's own method, give the speeds and the Debye temperature. Cahill's model gives the conductivity of a glass, and Slack's formula a rough one for the crystal, with no scattering calculated and the anharmonicity guessed from Poisson's ratio. In our test on 51 measured crystals, with r²SCAN's elastic constants, Slack's was typically off by a factor of 2.6, either way. The ground state's own program gives the stresses. Our own scripts fit the elastic constants to them, and apply the published formulas."}, "structure": {"cell": {"a": 4.518}, "sites": [["B", "4a", 0, 0, 0], ["P", "4c", 0.25, 0.25, 0.25]], "relaxed_in": "r²SCAN+D3", "starting_structure": "a measured one from the Crystallography Open Database"}, "values": {"longitudinal_sound_speed_of_a_polycrystal_in_km/s": 11.66, "shear_sound_speed_of_a_polycrystal_in_km/s": 7.67, "Debye_mean_of_the_sound_speeds_in_km/s": 8.37, "highest_sound_speed_in_any_direction_in_km/s": 12.12, "lowest_sound_speed_in_any_direction_in_km/s": 6.95, "acoustic_impedance_of_a_polycrystal_in_MRayl": 35.1, "Debye_temperature_from_the_elastic_constants_in_K": 1104, "least_lattice_thermal_conductivity_at_300_K_by_Cahill's_model_in_W/(m_K)": 1.66, "lattice_thermal_conductivity_at_300_K_by_Slack's_formula_in_W/(m_K)": 435.2}, "notes_on_the_results": {"notes": ["Sound, from the elastic constants by the DFT code's r²SCAN+D3: in a polycrystal 11.66 km/s lengthwise and 7.67 in shear, from a bulk modulus of 173 GPa, a shear modulus of 177 GPa and a density of 3.01 g/cm³. Its acoustic impedance is 35.1 MRayl.", "The three waves' speeds in km/s are 11.04, 8.19 and 8.19 along a. Over all directions they range from 6.95 to 12.12.", "Debye temperature: 1104 K, from a mean speed of 8.37 km/s, which is over the single crystal's directions and weights the slowest waves most.", "Cahill's model gives 1.66 W/(m K) at 300 K for the conductivity that its lattice would have as a glass, which is roughly the least that it could have.", "Slack's formula gives 440 W/(m K) at 300 K, for 2 atoms in the primitive cell and a Grüneisen parameter of 1.02, which is only guessed from Poisson's ratio, 0.12. No scattering of phonons was calculated."]}, "run_times": {"this_calculation": ["r²SCAN+D3 relaxation in a fixed cell for the elastic constants, 2 runs (2 atoms, 9×9×9 k-mesh, 3 steps): 5 s each on 4 vCPUs (Intel Xeon)."]}}